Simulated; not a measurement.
{"formula": "Sr2Ca2SbAsO", "space_group": "I4mm", "property": "dielectric response", "method": {"name": "r²SCAN perturbation theory for the field, and r²SCAN+rVV10 finite displacements for the vibrations, at 0 K", "program": "dft", "known_error": "In our tests against measurements, in r²SCAN, electronic permittivities of main-group and closed-shell compounds were typically 4% too high (65 crystals), and static ones under 20 were 4% off (85, mostly measured at room temperature)."}, "notes": ["In our tests on crystals that have gaps under 1.5 eV and no Pb or Bi, the electronic permittivity was up to 40% off.", "The indices and the reflectance, at normal incidence, hold well below the gap and above the vibrations, and the polarisability is by Clausius and Mossotti's relation. A single permittivity is a mean over directions, and the single index and the reflectance follow from the mean electronic permittivity. The principal indices are listed lowest first, and the birefringence is their spread.", "Tensors have x along a and y in the plane of a and b, and a Born tensor is that of the atom at its site's listed position, with a row for each direction of the field. An element's sites are numbered in the structure's order.", "The listed frequencies are harmonic, at Γ and transverse, with each degenerate set given once. Stability away from Γ wasn't calculated.", "The static permittivity is for a cell that keeps its shape, so it leaves out any part from a piezoelectric strain.", "The values leave out spin–orbit coupling.", "The remaining notes are on the crystal's structure and ground state.", "The gap in r²SCAN+rVV10 is typically 20 to 30% too narrow, by our tests.", "With spin–orbit coupling a gap in r²SCAN+rVV10 is usually too narrow, so it needn't be nearer the real one than the gap without."], "caution": "Some of these results are doubtful; see the notes after them.", "values": {"static_permittivity": 17.3, "electronic_permittivity": 7.08, "ionic_permittivity": 10.2, "refractive_index": 2.66, "principal_refractive_indices": [2.59, 2.696, 2.696], "birefringence": 0.106, "reflectance_below_the_gap": 0.206, "electronic_polarisability_Å3_per_formula_unit": 29.0, "static_permittivity_tensor": [[17.3, 0, 0], [0, 17.3, 0], [0, 0, 17.4]], "electronic_permittivity_tensor": [[7.27, 0, 0], [0, 7.27, 0], [0, 0, 6.71]], "born_charges_e": [{"site": "Sr1", "mean": 2.39, "tensor": [[2.42, 0, 0], [0, 2.42, 0], [0, 0, 2.32]]}, {"site": "Sr2", "mean": 2.29, "tensor": [[2.4, 0, 0], [0, 2.4, 0], [0, 0, 2.08]]}, {"site": "Ca", "mean": 2.26, "tensor": [[2.65, 0, 0], [0, 1.98, 0], [0, 0, 2.15]]}, {"site": "Sb", "mean": -2.96, "tensor": [[-3.03, 0, 0], [0, -3.03, 0], [0, 0, -2.83]]}, {"site": "As", "mean": -3.15, "tensor": [[-3.13, 0, 0], [0, -3.13, 0], [0, 0, -3.17]]}, {"site": "O", "mean": -3.08, "tensor": [[-3.28, 0, 0], [0, -3.28, 0], [0, 0, -2.69]]}], "infrared_active_frequencies_cm-1": [80, 96, 104, 128, 135, 141, 148, 180, 247, 307, 341], "permittivity_that_each_adds": [0.19, 1.94, 2.35, 0.03, 0.29, 2.64, 0.83, 0.0, 0.28, 0.52, 1.16], "other_optical_frequencies_cm-1": [152], "highest_polar_longitudinal_frequency_cm-1": 387}, "structure": {"cell": {"a": 4.679, "c": 16.557}, "sites": [["Sr", "2a", 0, 0, 0], ["Sr", "2a", 0, 0, 0.3387], ["Ca", "4b", 0, 0.5, 0.1601], ["Sb", "2a", 0, 0, 0.7981], ["As", "2a", 0, 0, 0.5336], ["O", "2a", 0, 0, 0.1564]], "relaxed_in": "r²SCAN+rVV10", "starting_structure": "a calculated one from the Open Quantum Materials Database"}, "ground_state": {"method": "r²SCAN+rVV10", "program": "dft", "energy_above_hull_meV_per_atom": 8, "magnetic_order": "none"}, "notes_on_the_results": {"notes": ["The least direct gap is only 1.32 eV in r²SCAN+rVV10, whose gaps are usually too narrow, so the electronic permittivity and the figures that grow with it may be too large. In our tests r²SCAN's ε∞ was 7% above measurement in GaAs, but 29% in Cu₂O, whose band edge has d states.", "Of the 10.2 that the ions add to the mean permittivity, 2.64 comes from the vibration at 141 cm⁻¹ (kinetic energy 56% Ca, 18% Sb and 18% As), 2.35 from that at 104 cm⁻¹ (47% Sr, 40% As and 11% Ca) and 1.94 from that at 96 cm⁻¹ (77% Sr). The lowest vibration that adds 0.1 or more is at 80 cm⁻¹ (54% Sr, 32% Sb and 13% As), and adds 0.19. The polar vibrations' mean frequency, weighted by what each adds and taken over inverse squares, is 124 cm⁻¹.", "The lowest optical vibration's kinetic energy is 54% Sr, 32% Sb and 13% As, and the highest one's 84% O and 16% Ca."]}, "run_times": {"this_property": ["r²SCAN+rVV10 finite-difference Γ-point phonons with their ground state (7 atoms, 147 k-points): 77 s on 16 vCPUs (AMD EPYC).", "r²SCAN DFPT permittivity and Born charges with their ground state (7 atoms, 147 k-points, 588-point k-mesh for the density and further k-points of its own for the field's response): 59 s on 16 vCPUs (AMD EPYC).", "Together these used 36 vCPU-minutes."]}}